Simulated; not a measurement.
{"formula": "ZrV", "space_group": "P4/nmm", "property": "electric field gradients and quadrupole couplings", "method": {"name": "r²SCAN", "program": "dft", "known_error": "In our tests on 74 crystals, none a known magnet or with a U, 83 quadrupole couplings lay typically 10% from the measured ones, but small ones can be far off, and in four salts with nearly degenerate d orbitals Fe's Mössbauer splittings were mostly 1.6 to 3 times too large."}, "notes": ["The gradients are for atoms at rest. Vzz is the tensor's principal value of largest size. A coupling is the size of eQVzz/h, for the isotope's tabulated quadrupole moment Q (Stone, IAEA, INDC(NDS)-0833, 2021).", "The gradients are those of the magnetic state, whose order, uneven filling of the orbitals or slight distortion can give a site a gradient or an asymmetry that the structure's symmetry forbids. Where it makes a site's atoms differ, the largest is given. An NQR line leaves out the hyperfine field of that order, which would split it.", "The remaining notes are on the crystal's structure and ground state.", "r²SCAN can give a metal moments that are too large, or that the real one lacks, and can choose the wrong order.", "r²SCAN's large moments on V made several metals' volumes over 5% too large in our tests."], "caution": "Some of these results are doubtful; see the notes after them.", "structure": {"origin_choice": 2, "cell": {"a": 3.341, "c": 6.873}, "sites": [["Zr", "2c", 0.25, 0.25, 0.1541], ["V", "2c", 0.25, 0.25, 0.5894]], "relaxed_in": "r²SCAN", "starting_structure": "a calculated one from the Open Quantum Materials Database"}, "values": {"sites": {"Zr": {"Vzz_1e21_V_per_m2": -2.44, "asymmetry": 0.0, "isotope": "91Zr", "quadrupole_coupling_size_MHz": 10.4, "highest_NQR_line_MHz": 3.12}, "V": {"Vzz_1e21_V_per_m2": 1.21, "asymmetry": 0.0, "Vzz_axis": "along c", "isotope": "51V", "quadrupole_coupling_size_MHz": 1.53, "highest_NQR_line_MHz": 0.327}}}, "ground_state": {"method": "r²SCAN", "program": "dft", "energy_above_hull_meV_per_atom": 70, "magnetic_order": "antiferromagnetic"}, "notes_on_the_results": {"notes": ["By Löwdin's projections, V's d orbitals hold 3.93 electrons, and dxy + dx²−y² − (dxz + dyz)/2 − dz² is +0.03, with z along the axis of Vzz. These counts move charge from anions to cations, so they compare only between sites with like neighbours, and to about 0.03 electron. A positive imbalance makes Vzz more positive, but uneven p orbitals, which aren't counted, often outweigh it.", "At Zr, a coarser mesh of k-points may change the gradient by up to a quarter, or by 0.04 × 10²¹ V/m² where it is small."]}, "run_times": {"this_property": ["r²SCAN single point with electric field gradients, 2 runs (4 atoms, spin-polarised): 48 s (5,202 k-points) and 88 s (12,672 k-points) on 16 vCPUs (AMD EPYC).", "r²SCAN single point (4 atoms, 2,700 k-points, spin-polarised): 1.7 min on 4 vCPUs (AMD EPYC).", "Together these used 43 vCPU-minutes."]}}